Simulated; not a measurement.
{"formula": "Mg7Si4O14(OH)2", "space_group": "C2", "property": "relaxed structure and ground state", "method": {"name": "r²SCAN", "program": "VASP 6.6.1", "in_general": "The crystal is relaxed with density functional theory in VASP, a plane-wave PAW code, using r²SCAN, a meta-GGA functional, with spin. DFT starts from a learned potential's guess (PET-MAD or PET-OMat) where that lies near the starting structure, and from the starting structure too where the guess goes far. A few collinear magnetic orders are tried wherever a moment survives, and the relaxation keeps the starting symmetry unless such an order lowers it. All this is at 0 K, for perfectly ordered crystals, without zero-point energy, spin–orbit coupling, a Hubbard U or long-range dispersion forces. VASP gives the energies, forces and stresses, and our own optimiser moves the atoms and the cell, with the stress corrected for the finite cutoff.", "caveats": ["Real hydrous wadsleyite has its Mg vacancies mostly on one site, at random, with H on the O beside them. This is an ordered model of it."]}, "structure": {"cell": {"a": 10.173, "b": 11.58, "c": 5.66, "beta": 126.38}, "sites": [["Mg", "2a", 0, 0, 0], ["Mg", "2a", 0, 0.2686, 0], ["Mg", "2b", 0, -0.0077, 0.5], ["Mg", "4c", 0.2214, 0.6341, 0.98], ["Mg", "4c", 0.2284, 0.3783, -0.0493], ["H", "4c", 0.0669, 0.1692, 0.4109], ["Si", "4c", 0.137, 0.505, 0.3819], ["Si", "4c", 0.1339, 0.761, 0.3884], ["O", "4c", 0.0104, 0.3999, 0.2512], ["O", "4c", 0.004, 0.8691, 0.2529], ["O", "4c", 0.0184, 0.1286, 0.7683], ["O", "4c", 0.0341, 0.6327, 0.2868], ["O", "4c", 0.2491, 0.507, 0.2593], ["O", "4c", 0.2512, 0.5088, 0.7436], ["O", "4c", 0.2413, 0.7542, 0.2636], ["O", "4c", 0.2476, 0.7596, 0.7494]], "relaxed_in": "r²SCAN", "starting_structure": "a guess, made by putting two H in place of one Mg in eight in wadsleyite from the Crystallography Open Database", "before_relaxation": {"space_group": "C2", "cell": {"a": 10.033, "b": 11.438, "c": 5.7, "beta": 124.62}, "sites": [["Mg", "2a", 0, 0, 0], ["Mg", "2a", 0, 0.245, 0], ["Mg", "2b", 0, 0, 0.5], ["Mg", "4c", 0.2203, 0.6225, 0.9703], ["Mg", "4c", 0.25, 0.3725, 0], ["H", "4c", 0.0591, 0.1629, 0.3849], ["Si", "4c", 0.1331, 0.4923, 0.3831], ["Si", "4c", 0.1331, 0.7527, 0.3831], ["O", "4c", 0.0054, 0.3827, 0.2554], ["O", "4c", 0.0054, 0.8623, 0.2554], ["O", "4c", 0.0331, 0.1225, 0.7831], ["O", "4c", 0.0331, 0.6225, 0.2831], ["O", "4c", 0.2425, 0.4951, 0.2538], ["O", "4c", 0.2425, 0.4951, 0.7312], ["O", "4c", 0.2425, 0.7499, 0.2538], ["O", "4c", 0.2425, 0.7499, 0.7312]]}}, "values": {"volume_Å3_per_atom": 9.26, "density_g_per_cm3": 3.34, "formation_energy_eV_per_atom": -2.851, "cohesive_energy_eV_per_atom": 5.62, "band_gap_eV": 5.37, "least_direct_gap_eV": 5.37, "magnetic_order": "none"}, "notes_on_the_results": {"notes": ["Relaxed Mg₇Si₄O₁₄(OH)₂: space group C2, 29 atoms in the primitive cell, 9.26 Å³ per atom, 3.34 g/cm³", "Neighbours: Mg1 and Mg3 have 6 O at 2.02 to 2.12 Å [MgO₆ octahedron, angles 83 to 97°]. Mg2, Mg4 and Mg5 have 6 O at 1.99 to 2.26 Å [MgO₆ octahedron, uneven bonds, angles 79 to 108°]. H has 1 O at 0.98 Å, and faces 1 O at 1.98 Å (O–H···O 169°). Si1 and Si2 have 4 O at 1.60 to 1.70 Å [SiO₄ tetrahedron, angles 103 to 113°]. O1 and O7 have 1 Si at 1.60 to 1.62 Å and 2 Mg at 1.99 to 2.04 Å. O2, O5, O6 and O8 have 1 Si at 1.64 to 1.65 Å and 3 Mg at 2.01 to 2.26 Å. O3 has 1 H at 0.98 Å and 4 Mg at 2.06 to 2.16 Å. O4 has 2 Si at 1.70 Å (121° apart) and 1 Mg at 2.09 Å. The shortest Mg–Mg distance is 2.80 Å, Si–Si 2.97 Å and Mg–Si 3.14 Å.", "DFT ends in this structure both from the starting structure and from a learned potential's guess.", "Formation energy: −2.851 eV per atom, from hcp Mg (space group P6_3/mmc), H₂ molecules, Si (space group Fd-3m) and O₂ molecules.", "Magnetism: no moments survive from a start with parallel spins.", "Band gap (r²SCAN): 5.37 eV, direct, at Γ."]}, "run_times": {"this_calculation": ["The learned potential PET-MAD, first guess at the structure, which DFT may not use (29 atoms): 25 s on 4 vCPUs (AMD EPYC).", "VASP, r²SCAN single point, 2 runs (29 atoms, 24 k-points, spin-polarised, light settings): 3.8 to 4.0 min each on 4 vCPUs (AMD EPYC).", "VASP, r²SCAN single point (29 atoms, 90 k-points): 2.7 min on 16 vCPUs (AMD EPYC).", "The learned potential PET-OMat, finite-difference Hessian to precondition DFT's relaxation, 2 runs (29 atoms): 23 to 26 s each on 4 vCPUs (AMD EPYC).", "VASP, r²SCAN relaxation, 2 runs (29 atoms): 2.8 min (24 k-points, 2 steps) and 4.9 min (12 k-points, 6 steps) on 16 vCPUs (AMD EPYC).", "VASP, r²SCAN single point with band energies (29 atoms, 36 k-points, bands at 87 k-points): 4.4 min on 16 vCPUs (AMD EPYC).", "Together these used 4.6 vCPU-hours."]}}